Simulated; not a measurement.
{"formula": "Bi2O2(SO4)", "space_group": "C2/c", "property": "self-trapping of a carrier as a small polaron", "of": {"carrier": "hole"}, "method": {"name": "r²SCAN supercell at one k-point, searched from several distortions in PBEsol, with the carrier's self-interaction avoided by taking its energy from an orbital of the distorted, neutral cell and its forces from a run with a twentieth of it, and corrected for the cell's size", "program": "VASP 6.6.1, with our DFT code for the permittivities, and pydefect 0.10.1 for the correction", "known_error": "In 34 cases in oxides and halides, of which only three were free holes, it agreed with measurement on whether a carrier traps itself."}, "notes": ["The values leave out spin–orbit coupling.", "The remaining notes are on the crystal's structure and ground state.", "With spin–orbit coupling a gap in r²SCAN is usually too narrow, so it needn't be nearer the real one than the gap without."], "caution": "Some of these results are doubtful; see the notes after them.", "structure": {"cell": {"a": 14.227, "b": 4.229, "c": 8.191, "beta": 106.66}, "sites": [["Bi", "8f", 0.1678, -0.0115, 0.0833], ["S", "4e", 0, 0.4499, 0.25], ["O", "8f", 0.0084, 0.246, 0.4006], ["O", "8f", 0.09, 0.3561, 0.7826], ["O", "8f", 0.248, 0.4735, 0.622]], "relaxed_in": "r²SCAN", "starting_structure": "a calculated one from the Open Quantum Materials Database"}, "values": {"trapping_energy_eV": null}, "ground_state": {"method": "r²SCAN", "program": "our DFT code", "energy_above_hull_meV_per_atom": 0, "magnetic_order": "none"}, "notes_on_the_results": {"notes": ["The supercell has 90 atoms, and its images lie 9.5 Å apart. In that cell, at one mean-value k-point, away from Γ, VASP relaxed six starting distortions with PBEsol, and then with r²SCAN the two lowest that stayed localised. In r²SCAN, at that k-point, the undistorted cell's highest filled orbital is 77% on O and 23% on Bi, counting only what lies within spheres about the atoms. The hole's level is the energy of the highest filled orbital of the distorted, neutral cell.", "The numbers below aren't settled, and the hole may not be trapped at all, since it is spread over many atoms, and bound only by the correction for the cell's size.", "The hole traps itself, and gains 0.29 eV over a free one at the valence-band top. Its level lies 0.99 eV above that edge, and the distortion costs 0.70 eV of that.", "21% of its orbital is on one Bi, with 51% in all on five O nearby. The Bi's 6 bonds to O, of 2.25 to 2.66 Å, change by between −0.14 and +0.04 Å. Farther out, one O at 2.76 Å moves most, by 0.26 Å inwards.", "These energies already include pydefect's correction for the cell's small size, mostly for the ions' polarisation beyond it. It lowers the hole's energy by 0.31 eV and deepens its level by 0.61 eV, but those parts depend on the supercell, and only the totals belong to the crystal. The correction uses a high-frequency permittivity of 4.5 to 5.0 by axis, and a static permittivity of 23 to 59 by axis.", "Other starting structures left the hole on a pair of O that were 2.40 Å apart, 0.22 eV higher.", "Hopping barrier: not settled, since at a hop's midpoint the carrier spreads too far for this cell to show whether it is still bound.", "The remaining notes are on the crystal's structure and ground state.", "Without spin–orbit coupling, a wide gap in r²SCAN of an oxide of Bi is typically within about 10% of the measured edge of absorption."]}, "run_times": {"this_property": ["Our DFT code, r²SCAN single point (18 atoms, 36 k-points): 14 s on 4 vCPUs (Intel Xeon Platinum 8259CL).", "Our DFT code, r²SCAN DFPT Γ-point phonons, permittivity and Born charges with their ground state (18 atoms, 36 k-points, further k-points of its own for the field's response): 30 s on 16 vCPUs (AMD EPYC).", "Our DFT code, r²SCAN DFPT Γ-point phonons with their ground state (18 atoms, 144 k-points): 60 s on 16 vCPUs (AMD EPYC).", "pydefect, finite-size charge corrections, 14 runs: 3 to 15 s each on 4 vCPUs, summing to 98 s."]}}